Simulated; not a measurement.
{"formula": "C12H16CoN2O8", "space_group": "Imm2", "property": "Raman spectrum", "method": {"name": "harmonic modes at Γ, from force constants by displacements in r²SCAN+rVV10, and Born charges and Raman tensors by perturbation theory in PBEsol, with Placzek's formula for a powder's areas at 532 nm and 300 K, off resonance", "program": "The DFT code, with our own scripts for the modes, their symmetries and their areas", "known_error": "In our tests on 11 magnets with a gap, ten of them with a U, half of 62 measured Raman lines were met within 1.2%, and nine in ten within 3.8%."}, "notes": ["Strongest means of largest area. Widths aren't calculated, and a narrow line may stand taller.", "At third order the DFT code takes a magnet only in a GGA without a U, whose gap is usually far too narrow, and the response may then be several times too large. So the lines' areas, the permittivity and any longitudinal frequency are unsettled, and nothing that rests on them counts as a value.", "Only a few kinds of bond are examined in naming a mode's motion, so it may also stretch others.", "The magnetic order has less symmetry than the atoms, and the modes are averaged over its domains, so any splitting that it causes is left out.", "Scattering by magnons is left out.", "Wavevectors q are in the reciprocal axes of the conventional cell. After ≡ comes the shortest equivalent one.", "The remaining notes are on the crystal's structure and ground state.", "Without a U, the gap in r²SCAN+rVV10 of a compound with moments on an open d shell can be several times too narrow.", "r²SCAN+rVV10 can choose the wrong magnetic order, or give one to a crystal that really has none."], "caution": "Some of these results are doubtful; see the notes after them.", "values": {"lines_allowed_by_symmetry": 114, "strongest_line_cm-1": null, "strongest_line_percent_of_area": null, "strongest_line_efficiency_1e-9_per_cm_per_sr": null, "total_efficiency_1e-9_per_cm_per_sr": null, "lines": [{"frequency_cm-1": 42, "symmetry": "A2", "area_percent_of_strongest": null, "kinetic_energy_and_motion": "C 46%, O 43%; bends C₈H₄O₄ groups"}, {"frequency_cm-1": 69, "symmetry": "A2", "area_percent_of_strongest": null, "kinetic_energy_and_motion": "O 84%; shifts H₂O groups"}, {"frequency_cm-1": 85, "symmetry": "B2", "area_percent_of_strongest": null, "kinetic_energy_and_motion": "O 56%, C 38%; turns C₈H₄O₄ groups"}, {"frequency_cm-1": 86, "symmetry": "B1", "area_percent_of_strongest": null, "kinetic_energy_and_motion": "O 51%, C 33%"}, {"frequency_cm-1": 98, "symmetry": "A2", "area_percent_of_strongest": null, "kinetic_energy_and_motion": "O 58%, C 33%"}, {"frequency_cm-1": 100, "symmetry": "A1", "area_percent_of_strongest": null, "kinetic_energy_and_motion": "C 42%, O 30%, Co 17%"}, {"frequency_cm-1": 106, "symmetry": "B1", "area_percent_of_strongest": null, "kinetic_energy_and_motion": "C 52%, O 36%"}, {"frequency_cm-1": 114, "symmetry": "B2", "area_percent_of_strongest": null, "kinetic_energy_and_motion": "C 52%, O 21%"}, {"frequency_cm-1": 121, "symmetry": "A2", "area_percent_of_strongest": null, "kinetic_energy_and_motion": "C 45%, O 44%"}, {"frequency_cm-1": 124, "symmetry": "B1", "area_percent_of_strongest": null, "kinetic_energy_and_motion": "O 61%, C 25%"}, {"frequency_cm-1": 131, "symmetry": "B2", "area_percent_of_strongest": null, "kinetic_energy_and_motion": "O 56%, C 24%"}, {"frequency_cm-1": 140, "symmetry": "B1", "area_percent_of_strongest": null, "kinetic_energy_and_motion": "O 75%, C 18%"}, {"frequency_cm-1": 152, "symmetry": "A2", "area_percent_of_strongest": null, "kinetic_energy_and_motion": "O 71%, C 19%"}, {"frequency_cm-1": 155, "symmetry": "B2", "area_percent_of_strongest": null, "kinetic_energy_and_motion": "Co 38%, C 33%, O 16%"}, {"frequency_cm-1": 159, "symmetry": "A1", "area_percent_of_strongest": null, "kinetic_energy_and_motion": "O 74%, C 23%; bends C₈H₄O₄ groups"}, {"frequency_cm-1": 183, "symmetry": "B1", "area_percent_of_strongest": null, "kinetic_energy_and_motion": "C 36%, Co 23%, N 17%"}, {"frequency_cm-1": 183, "symmetry": "A1", "area_percent_of_strongest": null, "kinetic_energy_and_motion": "O 84%; shifts H₂O groups"}, {"frequency_cm-1": 183, "symmetry": "B2", "area_percent_of_strongest": null, "kinetic_energy_and_motion": "N 45%, C 27%, O 18%; turns C₄H₄N₂ groups"}, {"frequency_cm-1": 214, "symmetry": "B1", "area_percent_of_strongest": null, "kinetic_energy_and_motion": "C 37%, N 20%, Co 19%"}, {"frequency_cm-1": 219, "symmetry": "A1", "area_percent_of_strongest": null, "kinetic_energy_and_motion": "Co 56%, C 27%; stretches Co–N"}, {"frequency_cm-1": 232, "symmetry": "B1", "area_percent_of_strongest": null, "kinetic_energy_and_motion": "O 53%, C 29%; bends C₈H₄O₄ groups"}, {"frequency_cm-1": 238, "symmetry": "A2", "area_percent_of_strongest": null, "kinetic_energy_and_motion": "O 68%, C 22%"}, {"frequency_cm-1": 249, "symmetry": "B1", "area_percent_of_strongest": null, "kinetic_energy_and_motion": "O 80%; shifts H₂O groups"}, {"frequency_cm-1": 257, "symmetry": "B2", "area_percent_of_strongest": null, "kinetic_energy_and_motion": "C 54%, O 37%; bends C₈H₄O₄ groups"}, {"frequency_cm-1": 258, "symmetry": "A1", "area_percent_of_strongest": null, "kinetic_energy_and_motion": "O 75%; shifts H₂O groups"}, {"frequency_cm-1": 263, "symmetry": "B2", "area_percent_of_strongest": null, "kinetic_energy_and_motion": "O 74%; shifts H₂O groups"}, {"frequency_cm-1": 336, "symmetry": "A2", "area_percent_of_strongest": null, "kinetic_energy_and_motion": "O 69%, C 18%; bends C₈H₄O₄ groups"}, {"frequency_cm-1": 345, "symmetry": "B2", "area_percent_of_strongest": null, "kinetic_energy_and_motion": "O 55%, C 31%; bends C₈H₄O₄ groups"}, {"frequency_cm-1": 366, "symmetry": "A2", "area_percent_of_strongest": null, "kinetic_energy_and_motion": "O 52%, C 28%, H 20%"}, {"frequency_cm-1": 369, "symmetry": "B1", "area_percent_of_strongest": null, "kinetic_energy_and_motion": "C 55%, H 21%, O 20%; bends C₈H₄O₄ groups"}, {"frequency_cm-1": 373, "symmetry": "A2", "area_percent_of_strongest": null, "kinetic_energy_and_motion": "C 44%, O 29%, H 26%; bends C₄H₄N₂ groups"}, {"frequency_cm-1": 399, "symmetry": "A1", "area_percent_of_strongest": null, "kinetic_energy_and_motion": "O 89%; shifts H₂O groups"}, {"frequency_cm-1": 429, "symmetry": "B2", "area_percent_of_strongest": null, "kinetic_energy_and_motion": "O 66%; stretches Co–O"}, {"frequency_cm-1": 436, "symmetry": "B1", "area_percent_of_strongest": null, "kinetic_energy_and_motion": "O 69%, Co 16%; shifts H₂O groups"}, {"frequency_cm-1": 445, "symmetry": "A1", "area_percent_of_strongest": null, "kinetic_energy_and_motion": "O 50%, C 44%; bends C₈H₄O₄ groups"}, {"frequency_cm-1": 483, "symmetry": "B2", "area_percent_of_strongest": null, "kinetic_energy_and_motion": "N 70%, C 18%; bends C₄H₄N₂ groups"}, {"frequency_cm-1": 584, "symmetry": "B1", "area_percent_of_strongest": null, "kinetic_energy_and_motion": "C 45%, H 32%, O 24%; bends C₈H₄O₄ groups"}, {"frequency_cm-1": 598, "symmetry": "A2", "area_percent_of_strongest": null, "kinetic_energy_and_motion": "C 66%, H 21%; bends C₈H₄O₄ groups"}, {"frequency_cm-1": 642, "symmetry": "A1", "area_percent_of_strongest": null, "kinetic_energy_and_motion": "C 46%, H 26%, N 23%"}, {"frequency_cm-1": 650, "symmetry": "A1", "area_percent_of_strongest": null, "kinetic_energy_and_motion": "C 43%, N 39%, H 15%; bends C₄H₄N₂ groups"}, {"frequency_cm-1": 662, "symmetry": "A2", "area_percent_of_strongest": null, "kinetic_energy_and_motion": "H 92%; turns H₂O groups"}, {"frequency_cm-1": 685, "symmetry": "B1", "area_percent_of_strongest": null, "kinetic_energy_and_motion": "H 76%, C 19%; turns H₂O groups"}, {"frequency_cm-1": 697, "symmetry": "B2", "area_percent_of_strongest": null, "kinetic_energy_and_motion": "C 54%, O 31%; bends C₈H₄O₄ groups"}, {"frequency_cm-1": 697, "symmetry": "A1", "area_percent_of_strongest": null, "kinetic_energy_and_motion": "H 61%, C 33%; turns H₂O groups"}, {"frequency_cm-1": 712, "symmetry": "B1", "area_percent_of_strongest": null, "kinetic_energy_and_motion": "C 77%, H 15%; bends C₄H₄N₂ groups"}, {"frequency_cm-1": 715, "symmetry": "B2", "area_percent_of_strongest": null, "kinetic_energy_and_motion": "H 94%; turns H₂O groups"}, {"frequency_cm-1": 767, "symmetry": "B2", "area_percent_of_strongest": null, "kinetic_energy_and_motion": "H 84%; turns H₂O groups"}, {"frequency_cm-1": 770, "symmetry": "B2", "area_percent_of_strongest": null, "kinetic_energy_and_motion": "C 42%, N 34%, H 23%; bends C₄H₄N₂ groups"}, {"frequency_cm-1": 779, "symmetry": "A1", "area_percent_of_strongest": null, "kinetic_energy_and_motion": "C 71%; bends C₈H₄O₄ groups"}, {"frequency_cm-1": 783, "symmetry": "A2", "area_percent_of_strongest": null, "kinetic_energy_and_motion": "H 90%; turns H₂O groups"}, {"frequency_cm-1": 785, "symmetry": "B1", "area_percent_of_strongest": null, "kinetic_energy_and_motion": "H 90%"}, {"frequency_cm-1": 793, "symmetry": "B1", "area_percent_of_strongest": null, "kinetic_energy_and_motion": "H 80%; turns H₂O groups"}, {"frequency_cm-1": 796, "symmetry": "A2", "area_percent_of_strongest": null, "kinetic_energy_and_motion": "C 70%, H 23%; bends C₈H₄O₄ groups"}, {"frequency_cm-1": 807, "symmetry": "A1", "area_percent_of_strongest": null, "kinetic_energy_and_motion": "H 85%; turns H₂O groups"}, {"frequency_cm-1": 812, "symmetry": "B2", "area_percent_of_strongest": null, "kinetic_energy_and_motion": "H 79%, C 16%; bends C₄H₄N₂ groups"}, {"frequency_cm-1": 819, "symmetry": "B2", "area_percent_of_strongest": null, "kinetic_energy_and_motion": "C 79%; bends C₈H₄O₄ groups"}, {"frequency_cm-1": 821, "symmetry": "A2", "area_percent_of_strongest": null, "kinetic_energy_and_motion": "H 93%; turns H₂O groups"}, {"frequency_cm-1": 832, "symmetry": "B1", "area_percent_of_strongest": null, "kinetic_energy_and_motion": "H 94%; turns H₂O groups"}, {"frequency_cm-1": 836, "symmetry": "B2", "area_percent_of_strongest": null, "kinetic_energy_and_motion": "H 62%, C 26%"}, {"frequency_cm-1": 842, "symmetry": "A1", "area_percent_of_strongest": null, "kinetic_energy_and_motion": "O 37%, H 33%, C 29%"}, {"frequency_cm-1": 882, "symmetry": "A1", "area_percent_of_strongest": null, "kinetic_energy_and_motion": "H 66%, O 24%; turns H₂O groups"}, {"frequency_cm-1": 894, "symmetry": "A2", "area_percent_of_strongest": null, "kinetic_energy_and_motion": "H 66%, C 32%; bends C₈H₄O₄ groups"}, {"frequency_cm-1": 899, "symmetry": "B2", "area_percent_of_strongest": null, "kinetic_energy_and_motion": "O 37%, H 35%, C 27%"}, {"frequency_cm-1": 927, "symmetry": "A2", "area_percent_of_strongest": null, "kinetic_energy_and_motion": "H 79%, C 21%; bends C₄H₄N₂ groups"}, {"frequency_cm-1": 968, "symmetry": "B1", "area_percent_of_strongest": null, "kinetic_energy_and_motion": "H 71%, C 29%; bends C₈H₄O₄ groups"}, {"frequency_cm-1": 994, "symmetry": "B2", "area_percent_of_strongest": null, "kinetic_energy_and_motion": "H 75%, C 25%; bends C₄H₄N₂ groups"}, {"frequency_cm-1": 1004, "symmetry": "A2", "area_percent_of_strongest": null, "kinetic_energy_and_motion": "H 66%, C 34%; bends C₄H₄N₂ groups"}, {"frequency_cm-1": 1008, "symmetry": "A2", "area_percent_of_strongest": null, "kinetic_energy_and_motion": "H 74%, C 26%; bends C₈H₄O₄ groups"}, {"frequency_cm-1": 1038, "symmetry": "A1", "area_percent_of_strongest": null, "kinetic_energy_and_motion": "C 62%, N 29%; stretches C–C"}, {"frequency_cm-1": 1065, "symmetry": "A1", "area_percent_of_strongest": null, "kinetic_energy_and_motion": "N 44%, C 40%, H 16%; bends C₄H₄N₂ groups"}, {"frequency_cm-1": 1065, "symmetry": "A1", "area_percent_of_strongest": null, "kinetic_energy_and_motion": "C 57%, H 32%"}, {"frequency_cm-1": 1108, "symmetry": "B2", "area_percent_of_strongest": null, "kinetic_energy_and_motion": "C 72%, H 18%"}, {"frequency_cm-1": 1110, "symmetry": "B1", "area_percent_of_strongest": null, "kinetic_energy_and_motion": "H 52%, C 35%"}, {"frequency_cm-1": 1146, "symmetry": "A1", "area_percent_of_strongest": null, "kinetic_energy_and_motion": "C 56%, H 42%; bends C₄H₄N₂ groups"}, {"frequency_cm-1": 1173, "symmetry": "B2", "area_percent_of_strongest": null, "kinetic_energy_and_motion": "H 49%, C 42%"}, {"frequency_cm-1": 1181, "symmetry": "A1", "area_percent_of_strongest": null, "kinetic_energy_and_motion": "H 46%, C 42%"}, {"frequency_cm-1": 1192, "symmetry": "A1", "area_percent_of_strongest": null, "kinetic_energy_and_motion": "H 74%, C 22%; bends C₈H₄O₄ groups"}, {"frequency_cm-1": 1247, "symmetry": "B1", "area_percent_of_strongest": null, "kinetic_energy_and_motion": "C 57%, N 41%; stretches C–N antisymmetrically"}, {"frequency_cm-1": 1247, "symmetry": "A1", "area_percent_of_strongest": null, "kinetic_energy_and_motion": "H 79%, C 20%; bends C₄H₄N₂ groups"}, {"frequency_cm-1": 1280, "symmetry": "B2", "area_percent_of_strongest": null, "kinetic_energy_and_motion": "H 62%, C 36%; bends C₈H₄O₄ groups"}, {"frequency_cm-1": 1352, "symmetry": "A1", "area_percent_of_strongest": null, "kinetic_energy_and_motion": "C 97%; stretches C–C antisymmetrically"}, {"frequency_cm-1": 1370, "symmetry": "B1", "area_percent_of_strongest": null, "kinetic_energy_and_motion": "H 79%, N 18%; bends C₄H₄N₂ groups"}, {"frequency_cm-1": 1421, "symmetry": "B2", "area_percent_of_strongest": null, "kinetic_energy_and_motion": "C 62%, O 28%; stretches C–O symmetrically"}, {"frequency_cm-1": 1432, "symmetry": "A1", "area_percent_of_strongest": null, "kinetic_energy_and_motion": "C 60%, O 29%; stretches C–O symmetrically"}, {"frequency_cm-1": 1443, "symmetry": "B1", "area_percent_of_strongest": null, "kinetic_energy_and_motion": "H 50%, C 38%"}, {"frequency_cm-1": 1472, "symmetry": "B2", "area_percent_of_strongest": null, "kinetic_energy_and_motion": "C 62%, H 36%"}, {"frequency_cm-1": 1510, "symmetry": "A1", "area_percent_of_strongest": null, "kinetic_energy_and_motion": "C 68%, H 29%"}, {"frequency_cm-1": 1513, "symmetry": "A1", "area_percent_of_strongest": null, "kinetic_energy_and_motion": "H 47%, C 45%"}, {"frequency_cm-1": 1542, "symmetry": "B1", "area_percent_of_strongest": null, "kinetic_energy_and_motion": "C 54%, N 36%; stretches C–N antisymmetrically"}, {"frequency_cm-1": 1551, "symmetry": "B1", "area_percent_of_strongest": null, "kinetic_energy_and_motion": "C 68%, O 26%; stretches C–O antisymmetrically"}, {"frequency_cm-1": 1567, "symmetry": "A2", "area_percent_of_strongest": null, "kinetic_energy_and_motion": "C 70%, O 29%; stretches C–O antisymmetrically"}, {"frequency_cm-1": 1606, "symmetry": "A1", "area_percent_of_strongest": null, "kinetic_energy_and_motion": "C 92%; stretches C–C"}, {"frequency_cm-1": 1621, "symmetry": "A1", "area_percent_of_strongest": null, "kinetic_energy_and_motion": "C 74%, H 17%"}, {"frequency_cm-1": 1631, "symmetry": "B2", "area_percent_of_strongest": null, "kinetic_energy_and_motion": "C 90%; stretches C–C antisymmetrically"}, {"frequency_cm-1": 1641, "symmetry": "A2", "area_percent_of_strongest": null, "kinetic_energy_and_motion": "H 93%; bends H₂O groups"}, {"frequency_cm-1": 1647, "symmetry": "B1", "area_percent_of_strongest": null, "kinetic_energy_and_motion": "H 93%; bends H₂O groups"}, {"frequency_cm-1": 1654, "symmetry": "B2", "area_percent_of_strongest": null, "kinetic_energy_and_motion": "H 94%; bends H₂O groups"}, {"frequency_cm-1": 1662, "symmetry": "A1", "area_percent_of_strongest": null, "kinetic_energy_and_motion": "H 93%; bends H₂O groups"}, {"frequency_cm-1": 3182, "symmetry": "B1", "area_percent_of_strongest": null, "kinetic_energy_and_motion": "H 92%; stretches C–H"}, {"frequency_cm-1": 3184, "symmetry": "A1", "area_percent_of_strongest": null, "kinetic_energy_and_motion": "H 92%; stretches C–H"}, {"frequency_cm-1": 3184, "symmetry": "B2", "area_percent_of_strongest": null, "kinetic_energy_and_motion": "H 92%; stretches C–H"}, {"frequency_cm-1": 3185, "symmetry": "A1", "area_percent_of_strongest": null, "kinetic_energy_and_motion": "H 92%; stretches C–H"}, {"frequency_cm-1": 3194, "symmetry": "B1", "area_percent_of_strongest": null, "kinetic_energy_and_motion": "H 92%; stretches C–H"}, {"frequency_cm-1": 3197, "symmetry": "A1", "area_percent_of_strongest": null, "kinetic_energy_and_motion": "H 91%; stretches C–H"}, {"frequency_cm-1": 3199, "symmetry": "A2", "area_percent_of_strongest": null, "kinetic_energy_and_motion": "H 93%; stretches O–H"}, {"frequency_cm-1": 3209, "symmetry": "B1", "area_percent_of_strongest": null, "kinetic_energy_and_motion": "H 95%; stretches O–H"}, {"frequency_cm-1": 3228, "symmetry": "B2", "area_percent_of_strongest": null, "kinetic_energy_and_motion": "H 95%; stretches O–H symmetrically"}, {"frequency_cm-1": 3231, "symmetry": "A1", "area_percent_of_strongest": null, "kinetic_energy_and_motion": "H 92%; stretches O–H antisymmetrically"}, {"frequency_cm-1": 3235, "symmetry": "B2", "area_percent_of_strongest": null, "kinetic_energy_and_motion": "H 92%; stretches C–H"}, {"frequency_cm-1": 3245, "symmetry": "A1", "area_percent_of_strongest": null, "kinetic_energy_and_motion": "H 92%; stretches C–H"}, {"frequency_cm-1": 3314, "symmetry": "A2", "area_percent_of_strongest": null, "kinetic_energy_and_motion": "H 94%; stretches O–H"}, {"frequency_cm-1": 3339, "symmetry": "B1", "area_percent_of_strongest": null, "kinetic_energy_and_motion": "H 92%; stretches O–H"}, {"frequency_cm-1": 3356, "symmetry": "A1", "area_percent_of_strongest": null, "kinetic_energy_and_motion": "H 95%; stretches O–H"}, {"frequency_cm-1": 3379, "symmetry": "B2", "area_percent_of_strongest": null, "kinetic_energy_and_motion": "H 92%; stretches O–H antisymmetrically"}], "optical_modes_by_where_symmetry_allows_them": {"Raman": "22A2", "Raman and infrared": "34A1 + 28B1 + 30B2"}, "mean_electronic_permittivity_in_PBEsol": null}, "structure": {"cell": {"a": 9.365, "b": 10.174, "c": 7.109}, "sites": [["N", "2a", 0, 0, -0.012], ["N", "2a", 0, 0, 0.381], ["H", "4c", 0.2205, 0, 0.0072], ["H", "4c", 0.2215, 0, 0.3593], ["H", "4d", 0, 0.2572, 0.3971], ["H", "4d", 0, 0.3777, 0.695], ["H", "8e", 0.1454, 0.2106, 0.7952], ["H", "8e", 0.2378, 0.1594, 0.6172], ["Co", "2a", 0, 0, 0.6846], ["C", "4c", 0.1217, 0, 0.0866], ["C", "4c", 0.1219, 0, 0.2818], ["C", "4d", 0, 0.3509, 0.0479], ["C", "4d", 0, 0.3637, 0.3955], ["C", "4d", 0, 0.4313, 0.2251], ["C", "4d", 0, 0.4318, 0.5644], ["O", "8e", 0.1192, 0.3181, 0.9801], ["O", "8e", 0.1518, 0.1443, 0.6949]], "relaxed_in": "r²SCAN+rVV10", "starting_structure": "a measured one from the Crystallography Open Database"}, "ground_state": {"method": "r²SCAN+rVV10", "program": "dft", "energy_above_hull_meV_per_atom": 151, "magnetic_order": "antiferromagnetic"}, "notes_on_the_results": {"notes": ["Its lines under 50 cm⁻¹ aren't counted among the strongest, in the shares or in the efficiencies. They lie close to the laser's own line, and their areas go nearly as the inverse square of an unsure frequency. As calculated, and in percent of the strongest line above 50 cm⁻¹, the area is 19 at 42 cm⁻¹.", "By the unsettled areas, the line of largest area above 50 cm⁻¹, at 1621 cm⁻¹ and of symmetry A1, has an efficiency of 2723 × 10⁻⁹ per cm and steradian, and 28% of the area of all the transverse lines above 50 cm⁻¹. Together, they have 9695 × 10⁻⁹ per cm and steradian.", "The line at 1247 cm⁻¹ is 67% as strong as the strongest, so the calculation's error could make them change places.", "In the vibration at 1621 cm⁻¹, with the largest move of an atom taken as 0.1 Å, the first-order changes of length include +0.05 to +0.06 Å for C–N (1.34 Å long), −0.11 to +0.01 Å for C–C (1.39 to 1.50 Å long, and changing most at 1.39) and −0.03 Å for Co–N (2.16 Å long).", "For the three strongest lines above 50 cm⁻¹ by the unsettled areas, the sites with at least 15% of the kinetic energy are: C2 (38%) and C1 (36%) in the A1 line at 1621 cm⁻¹; H1 (41%) and H2 (38%) in the A1 line at 1247 cm⁻¹; C1 (34%), C2 (27%) and N2 (20%) in the A1 line at 1038 cm⁻¹. An element's sites are numbered in the structure's order.", "With a least direct gap of only 0.41 eV in PBEsol, the Raman strengths are rough, and in our test a gap of 1.2 eV gave ZnO the wrong strongest line. They grow fast as a gap narrows, so any error in the gap shows in them, and a laser of 2.33 eV that is near the real gap, or above it, gives other strengths, by resonance.", "Polar modes are given at their transverse frequencies, with only the Raman area that is scattered within about 15 cm⁻¹ of those. Their longitudinal and oblique waves scatter at other frequencies, up to 3405 cm⁻¹, and are left out of the lines, the total and the shares.", "Its harmonic spectrum, by frozen waves, leaves it unsettled whether any mode is imaginary. The lowest came out at 21i cm⁻¹ at the zone-boundary point q = (0, 0, 1) ≡ (0, 1, 0).", "The remaining notes are on the crystal's structure and ground state.", "In its magnetic order, a distortion strains the crystal by up to 0.4% and shifts atoms by up to 0.01 Å, which is averaged out in the structure that is given."]}, "run_times": {"this_property": ["r²SCAN+rVV10 finite-difference Γ-point phonons with their ground state (78 atoms, 30 k-points, spin-polarised): 1.9 h on 16 vCPUs (AMD EPYC).", "PBEsol single point, 4 runs (78 atoms, spin-polarised): from 23 s (16 k-points) to 54 s (64 k-points) on 16 vCPUs (Intel Xeon), summing to 2.4 min.", "PBEsol DFPT Raman tensors and χ⁽²⁾ with their ground state, with its SCF unconverged (78 atoms, 18 k-points, spin-polarised): 63 s on 16 vCPUs (AMD EPYC).", "PBEsol DFPT Raman tensors and χ⁽²⁾ with their ground state (78 atoms, 18 k-points, 4×4×4 k-mesh for the field's response in a reduced basis, spin-polarised): 49 min on 32 vCPUs (Intel Xeon).", "PBEsol DFPT permittivity and Born charges with their ground state (78 atoms, 30 k-points, further k-points of its own for the field's response, spin-polarised): 3.0 min on 16 vCPUs (Intel Xeon).", "PBEsol single point with band energies, 2 runs (78 atoms, 64 k-points, spin-polarised): 73 s (bands at 20 k-points) and 91 s (bands at 77 k-points) on 16 vCPUs.", "Together these used 59 vCPU-hours."]}}